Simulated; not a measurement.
{"formula": "KHTeOF4", "space_group": "P2_1", "property": "dielectric response", "method": {"name": "r²SCAN perturbation theory, at 0 K", "program": "dft"}, "notes": ["Harmonic stretches of bonds to H lie several per cent above the real ones.", "Any group that turns in the real crystal, and would add to the static permittivity, is held here in one orientation.", "The indices and the reflectance, at normal incidence, hold well below the gap and above the vibrations, and the polarisability is by Clausius and Mossotti's relation. A single permittivity is a mean over directions, and the single index and the reflectance follow from the mean electronic permittivity. The principal indices are listed lowest first, and the birefringence is their spread.", "Tensors have x along a and y in the plane of a and b, and a Born tensor is that of the atom at its site's listed position, with a row for each direction of the field. An element's sites are numbered in the structure's order.", "The listed frequencies are harmonic, at Γ and transverse, with each degenerate set given once. Stability away from Γ wasn't calculated.", "The static permittivity is for a cell that keeps its shape, so it leaves out any part from a piezoelectric strain.", "The values leave out spin–orbit coupling.", "The remaining notes are on the crystal's structure and ground state.", "The gap of a halide in r²SCAN is typically 25 to 35% too narrow, by our tests."], "caution": "The crystal's structure or ground state is in some doubt; see the notes after the results.", "structure": {"cell": {"a": 4.965, "b": 6.824, "c": 7.575, "beta": 105.94}, "sites": [["K", "2a", 0.1686, 0, 0.2911], ["H", "2a", 0.25, 0.4582, 0.3713], ["Te", "2a", 0.4436, 0.9358, 0.8294], ["O", "2a", 0.4304, 0.393, 0.3844], ["F", "2a", 0.0866, 0.0158, 0.6321], ["F", "2a", 0.1722, 0.3418, 0.0387], ["F", "2a", 0.3389, 0.6509, 0.7809], ["F", "2a", 0.4009, 0.7038, 0.179]], "relaxed_in": "r²SCAN", "starting_structure": "a calculated one from the Materials Project"}, "values": {"static_permittivity": 6.06, "electronic_permittivity": 2.24, "ionic_permittivity": 3.81, "refractive_index": 1.5, "principal_refractive_indices": [1.46, 1.511, 1.522], "birefringence": 0.062, "reflectance_below_the_gap": 0.04, "electronic_polarisability_Å3_per_formula_unit": 8.63, "static_permittivity_tensor": [[6.29, 0, 0.56], [0, 7.07, 0], [0.56, 0, 4.81]], "electronic_permittivity_tensor": [[2.28, 0, 0.07], [0, 2.28, 0], [0.07, 0, 2.16]], "born_charges_e": [{"site": "K", "mean": 1.23, "tensor": [[1.18, 0, 0.04], [-0.07, 1.23, -0.01], [0.03, 0.01, 1.28]]}, {"site": "H", "mean": 0.59, "tensor": [[1.18, -0.27, 0.04], [-0.05, 0.33, 0.04], [-0.04, 0.07, 0.26]]}, {"site": "Te", "mean": 3.86, "tensor": [[3.87, 0.13, 0.6], [0.22, 4.44, -0.16], [0.64, -0.11, 3.27]]}, {"site": "O", "mean": -1.14, "tensor": [[-1.46, 0.07, 0.32], [-0.07, -0.79, 0], [0.38, -0.02, -1.19]]}, {"site": "F1", "mean": -1.18, "tensor": [[-1.67, 0.18, -0.79], [0.19, -0.57, 0.29], [-0.47, 0.24, -1.3]]}, {"site": "F2", "mean": -1.08, "tensor": [[-1.58, -0.3, -0.34], [-0.35, -0.74, -0.16], [-0.59, -0.22, -0.94]]}, {"site": "F3", "mean": -1.13, "tensor": [[-0.74, -0.38, -0.07], [-0.2, -1.94, -0.25], [-0.01, -0.09, -0.71]]}, {"site": "F4", "mean": -1.14, "tensor": [[-0.79, 0.44, 0.2], [0.65, -1.96, -0.03], [0.06, 0.23, -0.68]]}], "infrared_active_frequencies_cm-1": [50, 55, 56, 59, 70, 81, 88, 102, 109, 118, 122, 124, 134, 136, 141, 150, 161, 163, 166, 212, 215, 218, 222, 255, 263, 334, 344, 367, 371, 387, 397, 420, 434, 451, 469, 490, 513, 656, 661, 664, 673, 1143, 1143, 3452, 3452], "permittivity_that_each_adds": [0.05, 0.02, 0.0, 0.0, 0.17, 0.79, 0.19, 0.0, 0.01, 0.13, 0.36, 0.01, 0.12, 0.04, 0.19, 0.02, 0.03, 0.04, 0.04, 0.03, 0.01, 0.0, 0.02, 0.36, 0.01, 0.08, 0.0, 0.25, 0.01, 0.16, 0.12, 0.24, 0.08, 0.03, 0.04, 0.01, 0.0, 0.03, 0.03, 0.03, 0.0, 0.0, 0.01, 0.02, 0.0], "other_optical_frequencies_cm-1": [], "highest_polar_longitudinal_frequency_cm-1": 3489}, "ground_state": {"method": "r²SCAN", "program": "dft", "energy_above_hull_meV_per_atom": 0, "magnetic_order": "none"}, "notes_on_the_results": {"notes": ["Of the 3.81 that the ions add to the mean permittivity, 0.79 comes from the vibration at 81 cm⁻¹ (kinetic energy 44% K, 43% F and 11% O), 0.36 from that at 122 cm⁻¹ (51% K and 37% F) and 0.36 from that at 255 cm⁻¹ (69% F and 24% Te). The lowest vibration that adds 0.1 or more is at 70 cm⁻¹ (86% F), and adds 0.17. The polar vibrations' mean frequency, weighted by what each adds and taken over inverse squares, is 121 cm⁻¹. That leaves out those under 70 cm⁻¹, which together add only 0.08.", "The lowest optical vibration's kinetic energy is 43% Te, 32% F and 17% K, and the highest one's 94% H.", "The remaining notes are on the crystal's structure and ground state.", "The crystal's relaxation moved far from the starting structure."], "on_the_method": {"known_error": "In our tests against measurements, in r²SCAN, electronic permittivities of main-group and closed-shell compounds were typically 4% too high (65 crystals), and static ones under 20 were 4% off (85, mostly measured at room temperature), but no tested crystal was molecular or hydrogen-bonded."}}, "run_times": {"this_property": ["r²SCAN DFPT Γ-point phonons, permittivity and Born charges with their ground state (16 atoms, 40 k-points, further k-points of its own for the field's response): 39 s on 16 vCPUs (AMD EPYC)."]}}